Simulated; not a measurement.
{"formula": "Ni2Ge", "space_group": "P6_3/mmc", "property": "Bader charges", "method": {"name": "r²SCAN, with Bader's analysis of the density", "program": "our DFT code", "known_error": "In our tests on over 100 crystals, our DFT code's and VASP's mean charges of an element differed by 0.01 e in the median, and by about 0.3 e at most, in perchlorates, where our DFT code's match a calculation with all the electrons."}, "notes": ["Sites are numbered by element in the order of the structure's list, and are given only where an element's atoms differ by 0.05 e or more.", "A Bader charge is not an oxidation state: in a salt it's usually smaller, and in an alloy it also counts how the atoms share the space.", "Our own script averages the atoms' charges, and gives any maximum of the density on a bond between two like atoms of a non-metal or metalloid to those atoms.", "Electrons between the atoms, as in an electride, count as an atom's unless the density has a maximum there.", "The remaining notes are on the crystal's structure and ground state.", "A real form can lie above another if it is made at high pressure or temperature. DFT can also misrank two forms, as r²SCAN puts rutile above anatase, and hcp Co above bcc."], "caution": "The crystal's structure or ground state is in some doubt; see the notes after the results.", "values": {"mean_charges_e": {"Ni": -0.08, "Ge": 0.16}, "charges_of_unlike_sites_e": {"Ni1": 0.03, "Ni2": -0.2}, "mean_basin_volumes_Å3": {"Ni": 10.9, "Ge": 12.8}}, "structure": {"cell": {"a": 3.979, "c": 5.034}, "sites": [["Ni", "2a", 0, 0, 0], ["Ni", "2c", "1/3", "2/3", 0.25], ["Ge", "2d", "1/3", "2/3", 0.75]], "relaxed_in": "r²SCAN", "starting_structure": "a calculated one from the Materials Project"}, "ground_state": {"method": "r²SCAN", "program": "our DFT code", "energy_above_hull_meV_per_atom": 33, "magnetic_order": "none"}, "notes_on_the_results": {"notes": ["The remaining notes are on the crystal's structure and ground state.", "Another structure of this formula, one from the Materials Project in space group Pnma, lies 30 meV per atom below the crystal."]}, "run_times": {"this_property": ["Our DFT code, r²SCAN single point with Bader charges (6 atoms, 1,470 k-points): 27 s on 4 vCPUs (Intel Xeon)."]}}